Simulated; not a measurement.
{"formula": "Tb2FeGa8", "space_group": "P4/mmm", "property": "magnetic moments under pressure", "method": {"name": "r²SCAN, from cells of slightly less and more volume with the shape and atoms relaxed, at 0 K", "program": "our DFT code", "known_error": "In our tests of r²SCAN on three strongly magnetic metals, the net moment's fall with pressure was within 12% of the measured one in two of them, but three times too small in YFe₂, and in 29 crystals whose d ln m/d ln V was 1 or more, another meta-GGA found no magnetic order in half, and typically differed by a factor of two in the rest; none of those tests used our PAW files with 4f in the core."}, "notes": ["The remaining notes are on the crystal's structure and ground state.", "Tb is calculated as trivalent, with its 4f electrons held in the core, so their moment and levels are left out. Its PAW file is pslibrary's, regenerated with an added f projector that was set by agreement with VASP.", "r²SCAN puts the magnetic metals Cr, Fe and Co too low in energy beside many of their compounds, so one that has been made can seem unstable, most of all where that element is among its competing phases.", "r²SCAN can give a metal moments that are too large, or that the real one lacks, and can choose the wrong order."], "values": {"log_moment_slope_with_log_volume": 1.61, "hydrostatic_bulk_modulus_GPa": 79.9}, "structure": {"cell": {"a": 4.221, "c": 11.127}, "sites": [["Tb", "2g", 0, 0, 0.3075], ["Fe", "1a", 0, 0, 0], ["Ga", "2e", 0, 0.5, 0.5], ["Ga", "2h", 0.5, 0.5, 0.3059], ["Ga", "4i", 0, 0.5, 0.1169]], "relaxed_in": "r²SCAN", "starting_structure": "a calculated one from the Materials Project"}, "ground_state": {"method": "r²SCAN", "program": "our DFT code", "energy_above_hull_meV_per_atom": 20, "magnetic_order_without_4f_moments": "antiferromagnetic"}, "notes_on_the_results": {"notes": ["With 2% less and more volume (steps of 0.02 in ln V), and the shape and atoms relaxed, in the same magnetic order, the pressure changes by +1.67 and −1.53 GPa, which is a bulk modulus of 79.9 GPa. Each 1% of volume changes a by 0.35% and c by 0.29%.", "The integral of the spin density's size, which is 0.25 μB per atom, changes by −3.32% when squeezed and by +3.10% when stretched, so d ln m/d ln V is 1.61."]}, "run_times": {"this_property": ["Our DFT code, r²SCAN relaxation in a fixed cell, 5 runs (22 atoms, 243 k-points, spin-polarised): from 20 s (1 step) to 47 s (4 steps) on 16 vCPUs (AMD EPYC), summing to 2.4 min."]}}